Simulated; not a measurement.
{"formula": "Ra2LuAmO6", "space_group": "Fm-3m", "property": "effective masses", "method": {"name": "r²SCAN without spin–orbit coupling or phonons, as the bare bands' conductivity masses, averaged over each edge's carriers at 300 K", "program": "The DFT code and BoltzTraP2 26.3.1"}, "notes": ["The distance to the next band is the least at one k-point, among the states within 0.1 eV of the edge.", "The masses are averaged over magnetic domains.", "r²SCAN puts lutetium's filled 4f level too high, so it may form the valence top here or mix into it, where a real crystal's doesn't.", "The moments are held in their order, which a real crystal may have lost at 300 K. Another order, even of nearly the same energy, can halve or double a heavy mass.", "In reality an actinide's 5f bands are much changed by spin–orbit coupling and by correlation, which are left out, so the figures for any edge that is made of them are only a rough guide.", "The remaining notes are on the crystal's structure and ground state.", "Nearly all the compounds of Am and Ra from which the hull is built are copies of like elements' compounds, so a missing competing phase is likelier than usual.", "A partly filled 5f shell has several states in r²SCAN, and a calculation can end in one that is up to 0.1 eV per atom above the lowest, with another gap and another ranking of the magnetic orders. In our tests against measurement, r²SCAN bound trivalent americium too weakly, by about 0.8 eV for each Am atom, and tetravalent by 0.4. So it can make americium divalent where it really isn't.", "r²SCAN puts the filled 5f levels of americium too high and the empty ones too low, so the real gap may be much wider than r²SCAN's, as it was by 1.5 to 2 eV in our tests of three dioxides.", "With spin–orbit coupling a gap in r²SCAN is usually too narrow, so it needn't be nearer the real one than the gap without.", "r²SCAN can choose the wrong magnetic order, or give one to a crystal that really has none."], "caution": "Some of these results are doubtful; see the notes after them.", "values": {"electron_mass_mₑ": 10, "electron_density_of_states_mass_mₑ": 14, "effective_density_of_conduction_states_at_300_K_per_cm3": 1.4e+21, "distance_to_the_next_conduction_band_of_its_spin_eV": 0.01, "hole_mass_mₑ": 5.1, "hole_density_of_states_mass_mₑ": 7.6, "effective_density_of_valence_states_at_300_K_per_cm3": 5.3e+20, "distance_to_the_next_valence_band_of_its_spin_eV": 0.06}, "structure": {"cell": {"a": 8.679}, "sites": [["Ra", "8c", 0.25, 0.25, 0.25], ["Lu", "4a", 0, 0, 0], ["Am", "4b", 0.5, 0.5, 0.5], ["O", "24e", 0.2539, 0, 0]], "relaxed_in": "r²SCAN", "starting_structure": "a guess, made by putting other elements into another crystal's structure, with its cell estimated from like compounds, by learned potentials and a fit to DFT's volumes"}, "ground_state": {"method": "r²SCAN", "program": "dft", "energy_above_hull_meV_per_atom": 0, "magnetic_order": "antiferromagnetic"}, "notes_on_the_results": {"notes": ["HSE06 puts a band edge in another valley, so the masses may differ from these.", "The gap of these bands, 1.54 eV, is well under HSE06's, 3.06, so their edges may be other states than the real ones, or have other shapes.", "The magnetic cell is twice as large as the crystal's primitive cell. That folds the bands, so the next band can be the same one, brought from another wavevector.", "The remaining notes are on the crystal's structure and ground state.", "The ground state's moments on americium are the spins alone, without the orbital moments that spin–orbit coupling brings. The real moments on americium, and their order, may be quite different, or they may vanish."], "on_the_method": {"known_error": "We have no test on magnets or on bands as narrow as its electrons' and holes', whose masses depend strongly on the functional, and whose real carriers often hop as small polarons."}}, "run_times": {"this_property": ["r²SCAN single point with band energies, 4 runs (20 atoms, 108 k-points, spin-polarised): from 23 s (bands at 28 k-points) to 3.3 min (bands at 166 k-points) on 16 vCPUs (Intel Xeon), summing to 9.4 min.", "BoltzTraP2, band interpolation and Boltzmann transport (20 atoms, 14 bands, 162 irreducible k-points): 6 s on 4 vCPUs (Intel Xeon).", "Together these used 2.5 vCPU-hours."]}}